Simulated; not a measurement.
{"formula": "CsMoHP2O9", "space_group": "P2_1/c", "property": "band gap", "method": {"name": "HSE06, without phonons or spin–orbit coupling, but for the values that name the coupling", "program": "dft"}, "notes": ["Coordinates of k are in the reciprocal axes of the conventional cell."], "values": {"band_gap_eV": 4.79, "gap_type": "indirect", "valence_top_at": "Γ", "conduction_bottom_at": "zone-boundary point k = (0.5, 0, −0.5)", "least_direct_gap_eV": 4.84, "least_direct_gap_at": "zone-boundary point k = (0.5, 0, 0)", "band_gap_with_spin_orbit_eV": 4.78}, "structure": {"cell": {"a": 6.274, "b": 14.143, "c": 9.977, "beta": 99.82}, "sites": [["Cs", "4e", 0.1939, 0.1627, 0.3535], ["Mo", "4e", 0.2992, 0.044, 0.724], ["H", "4e", 0.3019, 0.7331, 0.8839], ["P", "4e", 0.1826, 0.5952, 0.7036], ["P", "4e", 0.3919, 0.628, 0.4748], ["O", "4e", 0.0141, 0.0333, 0.785], ["O", "4e", 0.1738, 0.6937, 0.7547], ["O", "4e", 0.1882, 0.5963, 0.5438], ["O", "4e", 0.2384, 0.5174, 0.0765], ["O", "4e", 0.2653, 0.1584, 0.6714], ["O", "4e", 0.3501, 0.5886, 0.3329], ["O", "4e", 0.3814, 0.5378, 0.7702], ["O", "4e", 0.4051, 0.0973, 0.9331], ["O", "4e", 0.3874, 0.7378, 0.4702]], "relaxed_in": "r²SCAN", "starting_structure": "a measured one from the Crystallography Open Database"}, "ground_state": {"method": "r²SCAN", "program": "dft", "energy_above_hull_meV_per_atom": 0, "band_gap_eV": 3.57, "magnetic_order": "none"}, "notes_on_the_results": {"notes": ["The gap with spin–orbit coupling is HSE06's, less the 0.01 eV that the coupling takes from the gap in r²SCAN on this structure."], "on_the_method": {"known_error": "In our tests on 35 oxides of early transition metals to which it gave over 4 eV, HSE06's gap was always wider than the measured one, mostly an edge of absorption, by 1.0 eV on average."}}, "run_times": {"this_property": ["HSE06 single point with band energies (56 atoms, 6 k-points, bands at 6 k-points): 37 s on 32 vCPUs (AMD EPYC).", "r²SCAN+SOC single point with band energies (56 atoms, 12 k-points, with a search for the band edges over many further k-points): 52 s on 16 vCPUs (AMD EPYC).", "Together these used 34 vCPU-minutes.", "Of these, the runs added for a study of the band edges with spin–orbit coupling (methods run: r²SCAN+SOC) used 14 vCPU-minutes.", "A calculation may also rest on runs that weren't added for it."]}}